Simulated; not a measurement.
{"formula": "Sm3CuSiS7", "space_group": "P6_3", "property": "second-order optical susceptibility", "method": {"name": "r²SCAN perturbation theory to third order, for the electrons at low frequency with the ions held", "program": "Our DFT code, with our own scripts for the figures over directions", "known_error": "In our tests on 17 crystals with gaps over 1.5 eV in r²SCAN, a main entry was typically 15% from the one measured with infrared light and at worst 3 times it, in NaNO₂, and small entries were far rougher."}, "notes": ["The response has local fields but no excitons, and keeps r²SCAN's own gap, which is about 1.9 eV on its k-mesh, though a mesh can miss the band edges.", "d is half of χ⁽²⁾, in Voigt's notation with x along a and z along c. Symmetry, and Kleinman's at low frequency, gives the entries that aren't listed, and all change sign in the inverted crystal.", "A powder's d is Kurtz and Perry's root mean square over orientations, which ignores phase matching. The largest d is a size, without its sign.", "Copper's filled 3d levels lie too high in r²SCAN, which often makes the gap far too narrow, so the electrons' response may be several times too large.", "The tests that give the known error had no compound of Sm.", "The remaining notes are on the crystal's structure and ground state.", "Sm is calculated as trivalent, with its 4f electrons held in the core, so their moment and levels are left out. Its PAW file is pslibrary's, regenerated with an added f projector that was set by agreement with VASP.", "Sm's empty 4f level may really lie below the conduction band, and narrow the gap.", "r²SCAN puts Cu's and Ag's filled d levels too high, so such a compound's gap is typically 0.6 to 1.1 eV too narrow, and can close."], "values": {"powder_d_pm_per_V": 1.6, "largest_d_with_pump_and_harmonic_polarised_alike_pm_per_V": 3.28, "light_polarised_for_that_d": "along c", "d_pm_per_V": {"d33": 3.28, "d31": 0.48}, "refractive_indices_for_light_polarised": {"across c": 2.641, "along c": 2.572}, "miller_ratio_pm_per_V": 0.008}, "structure": {"cell": {"a": 10.063, "c": 5.738}, "sites": [["Sm", "6c", 0.1257, 0.357, 0], ["Cu", "2a", 0, 0, 0.47], ["Si", "2b", "1/3", "2/3", 0.5881], ["S", "2b", "1/3", "2/3", 0.2222], ["S", "6c", 0.0892, 0.253, 0.4813], ["S", "6c", 0.1106, 0.5866, 0.7327]], "relaxed_in": "r²SCAN", "starting_structure": "a calculated one from the Materials Project"}, "ground_state": {"method": "r²SCAN", "program": "our DFT code", "energy_above_hull_meV_per_atom": 0, "magnetic_order_without_4f_moments": "none"}, "notes_on_the_results": {"notes": ["Miller's ratio is the powder's d over the cube of the mean linear susceptibility. The run bounds its own numerical error at 0.09 pm/V in an entry of d."]}, "run_times": {"this_property": ["Our DFT code, r²SCAN DFPT Raman tensors and χ⁽²⁾ with their ground state (24 atoms, 36 k-points, 288-point k-mesh for the field's response in a reduced basis): 43 min on 16 vCPUs (AMD EPYC)."]}}